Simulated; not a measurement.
{"formula": "RuTeSe", "space_group": "P2_13", "property": "Mössbauer parameters", "of": {"nucleus": "99Ru"}, "method": {"name": "r²SCAN", "program": "dft", "known_error": "In our tests its isomer shifts missed 11 measured ones by 0.06 mm/s on average, of a range of 1.9."}, "notes": ["The parameters are for atoms at rest. Velocities are for the γ ray of 89.4 keV. The coupling is eQVzz, for the excited level's tabulated quadrupole moment Q of +231 mb (Stone, IAEA, INDC(NDS)-0833, 2021).", "The isomer shift is against Ru metal, from the density at the nucleus by a straight line that is fitted to the measured shifts of 11 sites. Four of those are complex ions, which we calculated in salts of our own choice. We haven't compared this nucleus's calculated couplings with measured ones.", "Spin–orbit coupling is left out, which can move the gradients at and beside Te. In our tests it moved some heavy elements' by next to nothing, and Bi's in Bi₂Se₃ by over half."], "caution": "The crystal's structure or ground state is in some doubt; see the notes after the results.", "structure": {"cell": {"a": 6.215}, "sites": [["Ru", "4a", 0.0057, 0.0057, 0.0057], ["Te", "4a", 0.376, 0.376, 0.376], ["Se", "4a", 0.6217, 0.6217, 0.6217]], "relaxed_in": "r²SCAN", "starting_structure": "a calculated one from the Materials Project"}, "values": {"sites": {"Ru": {"isomer_shift_mm_per_s": -0.6, "quadrupole_coupling_mm_per_s": -0.4, "Vzz_1e21_V_per_m2": -5.14, "asymmetry": 0, "Vzz_axis": "along ⟨111⟩"}}}, "ground_state": {"method": "r²SCAN", "program": "dft", "energy_above_hull_meV_per_atom": 16, "magnetic_order": "none"}, "notes_on_the_results": {"notes": ["By Löwdin's projections, Ru's d orbitals hold 7.51 electrons, and dxy + dx²−y² − (dxz + dyz)/2 − dz² is −0.20, with z along the axis of Vzz. These counts move charge from anions to cations, so they compare only between sites with like neighbours, and to about 0.03 electron. A positive imbalance makes Vzz more positive, but uneven p orbitals, which aren't counted, often outweigh it.", "The remaining notes are on the crystal's structure and ground state.", "Without spin–orbit coupling, a narrow gap in r²SCAN of a compound of Sb, Te, Hg or Tl can be too wide as well as too narrow."]}, "run_times": {"this_property": ["r²SCAN single point with electric field gradients (12 atoms, 250 k-points): 17 s on 4 vCPUs (AMD EPYC).", "r²SCAN single point (12 atoms, 250 k-points): 26 s on 4 vCPUs (AMD EPYC).", "Together these used 2.9 vCPU-minutes."]}}